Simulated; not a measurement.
{"formula": "Ag2ZnSiS4", "space_group": "Pc", "property": "band gap", "method": {"name": "HSE06, without phonons or spin–orbit coupling, but for the values that name the coupling", "program": "dft", "known_error": "In our tests on 80 compounds of Cu or Ag, HSE06 missed the measured gap by 0.35 eV on average, and was usually too narrow."}, "notes": ["Coordinates of k are in the reciprocal axes of the conventional cell."], "values": {"band_gap_eV": 2.96, "gap_type": "indirect", "valence_top_at": "zone-boundary point k = (0, 0.5, 0)", "conduction_bottom_at": "Γ", "least_direct_gap_eV": 3.07, "least_direct_gap_at": "Γ", "band_gap_with_spin_orbit_eV": 2.95}, "measured": ["The measured optical gap is 3.28 eV, at an unstated temperature, by diffuse reflectance spectroscopy, taken here to be of the form with space group Pc (Brunetta et al., Journal of Alloys and Compounds, 2012).", "A measured optical gap includes the effect of vibrations, which usually narrow it, by as much as 1 eV in the widest gaps. The exciton's binding lowers it too, and only some calculations include that. It can lie above a calculated one where the gap is indirect or forbidden, or where it is read from a Tauc plot, which depends on the kind of transition that is assumed.", "Measured: band gap 3.28 eV (monoclinic, direct).", "Measured: optical gap 3.28 eV."], "structure": {"cell": {"a": 6.427, "b": 6.551, "c": 10.162, "beta": 128.79}, "sites": [["Ag", "2a", 0, 0.1533, 0], ["Ag", "2a", 0.2337, 0.3202, 0.7472], ["Zn", "2a", 0.7421, 0.3143, 0.2419], ["Si", "2a", 0.4978, 0.1838, 0.4949], ["S", "2a", 0.1528, 0.1996, 0.4813], ["S", "2a", 0.4096, 0.3156, 0.2731], ["S", "2a", 0.6123, 0.1267, 0.0072], ["S", "2a", 0.8165, 0.3403, 0.7187]], "relaxed_in": "r²SCAN", "starting_structure": "a calculated one from the Materials Project"}, "ground_state": {"method": "r²SCAN", "program": "dft", "energy_above_hull_meV_per_atom": 0, "band_gap_eV": 2.25, "magnetic_order": "none"}, "notes_on_the_results": {"notes": ["The gap with spin–orbit coupling is HSE06's, less the 0.01 eV that the coupling takes from the gap in r²SCAN on this structure."]}, "run_times": {"this_property": ["HSE06 single point with band energies (16 atoms, 36 k-points, bands at 1 k-point): 3.2 min on 16 vCPUs (Intel Xeon).", "r²SCAN+SOC single point with band energies (16 atoms, 36 k-points, with a search for the band edges): 11 min on 16 vCPUs (AMD EPYC).", "Together these used 3.7 vCPU-hours.", "Of these, the runs added for a study of the band edges with spin–orbit coupling used 2.8 vCPU-hours."]}}